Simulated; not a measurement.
{"material": "amorphous SiO₂/largely crystalline HfO₂ with an oxide layer of 75% Nb and 25% Sn", "family": "dipole layers between amorphous silica and largely crystalline hafnia", "design": {"dopant": "Nb", "codopant": "Sn", "share": 25}, "added_cations_1e14_per_cm2": {"Nb": 5.44, "Sn": 1.81}, "method": "Learned potentials made this structure. NEP89 quenched the two films, and PET-MAD relaxed them, and then, with every mass set to 25 u, melted the middle of the stack at 5000 K, held it at 3200 K for 4.5 ps, cooled it to 1400 K in 9 ps and then to 100 K, and relaxed it. r²SCAN at 500 eV (PAW, Γ point, dipole correction) then relaxed it for up to 12 steps, towards 0.12 eV/Å. Atoms tagged 0 stayed where the potentials put them, and those tagged 2 moved as one body. The undoped stacks' and crystalline oxides' values were calculated beforehand in the DFT code, with the same PAW files. A threshold shift is the vacuum step of a blank, which is the same stack with a layer of HfO₂, less this stack's.", "check_against_measurements": "This method missed its check: for six elements, differences between mean shifts were 0.32 V off, where 0.25 was allowed and predicting no change gives 0.44. That supports a large change's direction, and not its size. The other quantities are unchecked. No measured shift was compared for Nb. No measured shift was compared for Sn.", "limits": "There is no silicon channel, gate metal or fixed charge, and the layer was put at the interface by hand. The potentials have no explicit long-range electrostatics. PET-MAD's energies favour large dipoles more than r²SCAN's do, so it probably exaggerates differences between layers. The slab's free faces can set its gap. The melt's height is fixed by an assumed volume for each oxide, which the added thickness mostly repeats.", "note": "This is one small glass. Its step scatters from glass to glass by 0.6 to 1.2 V, depending on the layer, so only the mean of many is a prediction. A state's shares are as the DFT code divides it among the atoms, and another division would give other shares.", "zero_of_the_shifts": "The blank only adds HfO₂ to HfO₂, which should shift nothing, yet its vacuum step lies 0.26 ± 0.05 V from that of the stack with no layer, for an unknown cause. So the zero of these shifts is unsure by about that much, and those from the blank were mostly more negative than the measured ones. This layer's mean shift is negative from the blank and positive from the stack with no layer, so the calculation doesn't show which way it moves a threshold.", "threshold_shift_of_all_cells_V": {"mean": -0.261, "standard_error": 0.077, "cells": 123, "mean_from_the_stack_with_no_layer": 0.012}, "r2SCAN": {"vacuum_step_hafnia_less_silica_eV": -1.414, "slab_gap_eV": 2.754, "highest_filled_state_shares": {"O": 0.95, "Si": 0.0, "Hf": 0.04, "Sn": 0.0, "Nb": 0.01}, "lowest_empty_state_shares": {"O": 0.35, "Si": 0.02, "Hf": 0.01, "Sn": 0.1, "Nb": 0.51}, "threshold_shift_V": -0.131, "largest_force_left_eV_per_angstrom": 0.1, "dopants": {"Nb": {"effective_coordination_number": 5.08, "oxygen_bond_angstrom": 1.948, "share_of_its_oxygens_on_Si": 0.25, "share_of_its_oxygens_on_Hf": 0.57}, "Sn": {"effective_coordination_number": 4.68, "oxygen_bond_angstrom": 1.995, "share_of_its_oxygens_on_Si": 0.6, "share_of_its_oxygens_on_Hf": 0.1}}, "Si_O_Si_bridges": 41, "oxygens_on_one_Si": 14, "O_O_bonds": 0}, "structure_from_the_learned_potentials": {"cell_angstrom": [10.5, 10.5, 30.0], "elements": "O Si Si Si O O O Si O O O O O O O Si O O Si Si O O Si O O Si O O Si O Si O Si O Si O O O Si O O O O O Si Si O O O Si O O O O Si O O Si O O O O O Si O Si O Si Si Si O O O O O Hf O Hf O O Hf Hf Hf Hf Hf O O O Hf O O O O Hf O Hf O O O O O O O O O O O O O Hf O Hf Hf O Hf Hf O O O O Hf Hf O O O Hf O O Hf O Hf Hf Hf O O O Hf O O O O Hf O O Sn O O O O O Nb Nb O O O O O O Sn Nb Nb Nb O O O O O O O Nb O", "tags": "111010100110101011000100100011101000011111101111011010101000010100111010111121111111212121222221221212221222122122211111211122211122221122122121111111111111111111111111111", "positions_angstrom": [[8.497, 7.267, 13.294], [7.51, 9.056, 10.46], [1.833, 8.755, 11.582], [6.634, 8.382, 7.596], [1.596, 10.292, 14.363], [3.826, 2.789, 8.91], [7.266, 10.412, 11.321], [9.465, 2.589, 8.363], [0.504, 2.255, 7.9], [6.014, 6.513, 13.586], [1.264, 8.705, 10.062], [0.215, 10.23, 7.857], [6.892, 7.826, 11.335], [9.564, 5.928, 6.176], [5.26, 1.046, 12.558], [0.152, 10.073, 6.222], [1.196, 4.994, 12.496], [6.426, 2.938, 10.869], [8.408, 1.641, 5.927], [4.251, 2.934, 7.371], [5.741, 6.997, 7.597], [8.664, 0.489, 17.045], [5.97, 5.375, 7.518], [7.142, 5.053, 6.455], [8.236, 4.868, 11.144], [5.689, 0.572, 6.189], [8.088, 7.968, 7.052], [10.138, 7.206, 8.486], [0.387, 2.246, 10.73], [2.543, 7.34, 11.891], [6.779, 4.522, 10.525], [8.391, 1.663, 7.561], [3.092, 3.516, 10.19], [6.766, 9.087, 9.038], [2.854, 0.858, 6.234], [1.548, 0.157, 5.562], [4.211, 0.313, 5.519], [1.055, 0.874, 10.108], [10.338, 7.916, 9.901], [5.649, 5.376, 11.321], [3.822, 2.769, 11.442], [6.507, 9.176, 13.508], [3.099, 5.126, 10.495], [4.683, 4.481, 7.072], [6.97, 7.688, 12.967], [2.995, 7.705, 17.249], [2.883, 9.945, 11.998], [9.456, 2.426, 9.972], [3.076, 2.492, 6.309], [5.337, 2.624, 12.029], [10.455, 6.694, 10.935], [6.43, 4.784, 8.954], [9.092, 8.894, 10.218], [9.149, 4.119, 7.967], [5.244, 5.264, 12.89], [2.651, 0.53, 7.844], [0.464, 7.785, 14.805], [9.586, 7.378, 6.953], [9.504, 0.503, 5.528], [8.792, 3.213, 5.528], [6.974, 1.133, 5.338], [1.495, 3.306, 10.221], [6.045, 9.573, 6.683], [0.301, 9.283, 14.092], [5.433, 1.809, 7.225], [8.686, 4.574, 6.473], [2.453, 2.391, 13.718], [6.686, 0.153, 12.819], [2.557, 5.73, 11.929], [1.196, 0.878, 8.478], [4.208, 0.186, 14.882], [10.424, 8.464, 6.056], [8.443, 2.572, 21.015], [1.885, 3.14, 18.639], [1.218, 2.462, 21.039], [8.577, 6.26, 18.72], [10.184, 1.166, 22.847], [3.208, 3.648, 20.308], [4.834, 7.674, 20.679], [8.355, 5.14, 20.414], [5.147, 1.171, 19.409], [10.178, 3.83, 20.491], [10.309, 8.911, 20.573], [6.584, 8.866, 20.529], [6.684, 4.945, 24.235], [4.146, 10.025, 18.544], [4.935, 8.897, 24.6], [5.12, 2.506, 21.023], [4.935, 7.529, 23.129], [4.458, 3.231, 18.534], [3.179, 3.695, 22.65], [6.683, 6.413, 22.841], [10.187, 3.694, 22.652], [10.183, 4.944, 24.238], [3.182, 1.165, 22.844], [8.479, 1.21, 18.807], [4.931, 3.648, 24.6], [1.436, 8.894, 24.601], [6.873, 7.452, 19.023], [10.183, 6.413, 22.845], [4.979, 10.213, 20.923], [1.436, 3.647, 24.612], [1.433, 0.836, 24.662], [8.433, 0.84, 24.661], [0.155, 2.428, 12.307], [8.43, 6.092, 24.659], [6.691, 3.692, 22.652], [4.935, 0.838, 24.654], [5.044, 4.977, 20.544], [4.934, 2.279, 23.128], [6.691, 8.942, 22.646], [2.916, 3.872, 17.11], [1.433, 7.528, 23.127], [1.432, 6.09, 24.659], [8.434, 7.531, 23.127], [1.378, 6.337, 19.382], [9.917, 5.03, 14.158], [4.41, 6.956, 17.227], [1.537, 10.18, 20.594], [10.315, 5.121, 18.849], [10.184, 10.191, 24.233], [3.294, 9.227, 20.438], [1.448, 7.667, 21.002], [5.59, 3.692, 13.251], [3.185, 6.414, 22.845], [6.686, 10.194, 24.231], [10.186, 8.943, 22.645], [9.892, 0.1, 19.658], [6.747, 3.841, 20.556], [8.438, 8.148, 21.052], [1.433, 2.281, 23.136], [8.436, 2.283, 23.134], [3.183, 10.19, 24.231], [8.439, 3.648, 24.611], [3.133, 5.33, 18.84], [3.161, 1.491, 19.88], [3.182, 4.943, 24.236], [6.687, 1.165, 22.842], [7.488, 1.216, 13.69], [4.935, 6.09, 24.662], [8.437, 8.897, 24.602], [5.14, 6.281, 18.989], [3.183, 8.942, 22.644], [7.002, 10.468, 19.463], [8.638, 1.205, 15.261], [0.512, 8.959, 12.518], [1.491, 4.934, 20.79], [9.259, 6.218, 16.695], [10.102, 7.613, 19.046], [2.657, 7.987, 18.842], [1.22, 1.28, 19.357], [6.031, 3.275, 17.135], [10.076, 2.454, 18.95], [3.654, 5.404, 13.089], [6.656, 4.982, 18.247], [1.682, 6.661, 16.985], [4.754, 4.134, 16.139], [6.86, 2.511, 18.955], [9.492, 5.822, 12.341], [3.069, 0.588, 13.547], [0.24, 6.142, 15.677], [0.834, 3.385, 13.908], [10.254, 2.365, 14.937], [9.479, 10.019, 14.504], [2.94, 9.01, 16.341], [5.302, 1.306, 17.209], [7.486, 2.783, 16.108], [1.761, 0.41, 17.822], [1.469, 4.489, 15.558], [3.537, 0.329, 16.847], [2.905, 2.043, 16.359]]}, "structure_after_r2SCAN": {"cell_angstrom": [10.5, 10.5, 30.0], "elements": "O Si Si Si O O O Si O O O O O O O Si O O Si Si O O Si O O Si O O Si O Si O Si O Si O O O Si O O O O O Si Si O O O Si O O O O Si O O Si O O O O O Si O Si O Si Si Si O O O O O Hf O Hf O O Hf Hf Hf Hf Hf O O O Hf O O O O Hf O Hf O O O O O O O O O O O O O Hf O Hf Hf O Hf Hf O O O O Hf Hf O O O Hf O O Hf O Hf Hf Hf O O O Hf O O O O Hf O O Sn O O O O O Nb Nb O O O O O O Sn Nb Nb Nb O O O O O O O Nb O", "tags": "111010100110101011000100100011101000011111101111011010101000010100111010111121111111212121222221221212221222122122211111211122211122221122122121111111111111111111111111111", "positions_angstrom": [[8.546, 7.108, 13.281], [7.51, 8.996, 10.46], [1.804, 8.643, 11.671], [6.634, 8.382, 7.596], [1.623, 9.995, 14.556], [3.826, 2.789, 8.91], [7.244, 10.348, 11.307], [9.465, 2.589, 8.363], [0.504, 2.255, 7.9], [6.048, 6.436, 13.588], [1.237, 8.65, 10.155], [0.215, 10.23, 7.857], [6.926, 7.746, 11.325], [9.564, 5.928, 6.176], [5.324, 0.988, 12.627], [0.152, 10.073, 6.222], [1.205, 4.919, 12.551], [6.418, 2.883, 10.857], [8.408, 1.641, 5.927], [4.251, 2.934, 7.371], [5.741, 6.997, 7.597], [8.719, 0.224, 17.13], [5.97, 5.375, 7.518], [7.142, 5.053, 6.455], [8.238, 4.791, 11.164], [5.689, 0.572, 6.189], [8.088, 7.968, 7.052], [10.138, 7.206, 8.486], [0.384, 2.196, 10.721], [2.563, 7.252, 11.931], [6.781, 4.468, 10.525], [8.391, 1.663, 7.561], [3.106, 3.461, 10.219], [6.766, 9.087, 9.038], [2.854, 0.858, 6.234], [1.548, 0.157, 5.562], [4.211, 0.313, 5.519], [1.052, 0.832, 10.101], [10.326, 7.847, 9.936], [5.651, 5.316, 11.326], [3.841, 2.699, 11.456], [6.592, 9.072, 13.503], [3.105, 5.063, 10.539], [4.683, 4.481, 7.072], [7.03, 7.583, 12.955], [3.197, 7.184, 17.253], [2.818, 9.864, 12.113], [9.458, 2.404, 9.965], [3.076, 2.492, 6.309], [5.353, 2.542, 12.04], [10.438, 6.59, 10.927], [6.43, 4.784, 8.954], [9.095, 8.839, 10.247], [9.149, 4.119, 7.967], [5.273, 5.191, 12.898], [2.651, 0.53, 7.844], [0.504, 7.477, 14.92], [9.586, 7.378, 6.953], [9.504, 0.503, 5.528], [8.792, 3.213, 5.528], [6.974, 1.133, 5.338], [1.507, 3.252, 10.251], [6.045, 9.573, 6.683], [0.332, 8.984, 14.243], [5.433, 1.809, 7.225], [8.686, 4.574, 6.473], [2.436, 2.185, 13.74], [6.729, 0.061, 12.828], [2.573, 5.643, 11.979], [1.196, 0.878, 8.478], [4.321, -0.246, 14.852], [10.424, 8.464, 6.056], [8.62, 1.95, 20.99], [2.054, 2.565, 18.661], [1.41, 1.877, 21.052], [8.795, 5.875, 18.919], [10.382, 0.532, 22.851], [3.391, 3.054, 20.319], [5.028, 7.091, 20.731], [8.517, 4.558, 20.464], [5.336, 0.594, 19.398], [10.38, 3.276, 20.513], [10.54, 8.368, 20.595], [6.766, 8.289, 20.547], [6.882, 4.311, 24.24], [4.332, 9.47, 18.549], [5.134, 8.263, 24.604], [5.316, 1.914, 21.028], [5.134, 6.895, 23.134], [4.583, 2.647, 18.528], [3.378, 3.06, 22.654], [6.882, 5.778, 22.845], [10.386, 3.06, 22.657], [10.382, 4.309, 24.243], [3.38, 0.531, 22.849], [8.652, 0.731, 18.971], [5.129, 3.014, 24.605], [1.635, 8.259, 24.606], [6.99, 6.933, 19.006], [10.381, 5.779, 22.85], [5.174, 9.63, 20.94], [1.634, 3.013, 24.617], [1.631, 0.202, 24.666], [8.632, 0.206, 24.665], [0.12, 2.345, 12.296], [8.628, 5.457, 24.664], [6.889, 3.058, 22.657], [5.133, 0.204, 24.658], [5.181, 4.395, 20.54], [5.133, 1.645, 23.133], [6.89, 8.308, 22.651], [3.016, 3.305, 17.094], [1.631, 6.894, 23.131], [1.631, 5.456, 24.664], [8.633, 6.896, 23.132], [1.596, 5.775, 19.4], [9.936, 4.802, 14.209], [4.587, 6.394, 17.196], [1.74, 9.605, 20.622], [10.482, 4.622, 18.932], [10.382, 9.556, 24.237], [3.497, 8.665, 20.467], [1.651, 7.086, 21.016], [5.627, 3.623, 13.248], [3.384, 5.78, 22.849], [6.884, 9.56, 24.236], [10.384, 8.309, 22.65], [10.112, -0.469, 19.641], [6.896, 3.285, 20.574], [8.648, 7.442, 20.972], [1.631, 1.647, 23.14], [8.634, 1.649, 23.138], [3.381, 9.556, 24.236], [8.637, 3.014, 24.615], [3.294, 4.757, 18.8], [3.349, 0.903, 19.914], [3.381, 4.308, 24.241], [6.886, 0.53, 22.846], [7.649, 1.032, 13.686], [5.134, 5.456, 24.667], [8.636, 8.263, 24.607], [5.258, 5.749, 19.0], [3.381, 8.308, 22.649], [7.205, 9.918, 19.539], [8.691, 0.902, 15.329], [0.509, 8.751, 12.652], [1.706, 4.351, 20.803], [9.394, 5.824, 16.853], [10.393, 7.124, 19.044], [2.934, 7.406, 18.876], [1.404, 0.71, 19.366], [6.139, 2.856, 17.187], [10.288, 1.926, 18.985], [3.683, 5.323, 13.126], [6.746, 4.45, 18.3], [1.818, 6.25, 17.016], [4.834, 3.661, 16.179], [6.999, 1.986, 18.958], [9.562, 5.666, 12.366], [3.051, 0.361, 13.724], [0.322, 5.804, 15.767], [0.807, 3.157, 13.931], [10.284, 2.072, 14.944], [9.499, 9.685, 14.679], [3.182, 8.49, 16.338], [5.441, 0.761, 17.206], [7.55, 2.452, 16.09], [1.964, -0.138, 17.831], [1.505, 4.122, 15.623], [3.734, -0.195, 16.844], [3.021, 1.503, 16.277]]}, "run_times": ["melt and quench of 2 cells with the learned potential PET-MAD, 64 runs (171 atoms): 3,361 to 6,929 s each on 4 vCPUs (AMD EPYC, Intel Xeon).", "r²SCAN relaxation, 128 runs (171 atoms): 155 to 892 s each on 16 vCPUs (AMD EPYC, Intel Xeon).", "HSE06 single point, 4 runs (171 atoms): 633 to 824 s each on 16 vCPUs (AMD EPYC, Intel Xeon)."]}